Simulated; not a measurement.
{"formula": "BiMg2HfO6", "space_group": "R3", "property": "spontaneous polarisation and its reversal", "method": {"name": "r²SCAN, with a search for a non-polar structure from which the Berry phase could be followed, at 0 K", "program": "The DFT code, with our own scripts for that search", "known_error": "The error of these figures isn't known, since our tests against measurement counted no such run."}, "notes": ["The search went on to far references, which take a large shear, or a shift of over 1.2 Å for some atom or 0.56 Å as a root mean square.", "Of five far references that were found, DFT was given only the two that a learned potential, PET-OMat, chose after relaxing each itself. No value here is the potential's.", "References were sought only in the crystal's primitive cell. An antipolar order that needs a larger cell wasn't tried, and could lie far lower, even below the crystal.", "The values leave out spin–orbit coupling.", "The remaining notes are on the crystal's structure and ground state.", "r²SCAN can choose the wrong magnetic order, or give one to a crystal that really has none."], "caution": "The crystal's structure or ground state is in some doubt; see the notes after the results.", "values": {"spontaneous_polarisation_μC_per_cm2": null, "switching_barrier_upper_bound_meV_per_atom": null, "polar_well_depth_upper_bound_meV_per_atom": null, "ideal_switching_field_upper_bound_MV_per_cm": null}, "structure": {"cell": {"a": 5.375, "c": 14.338}, "sites": [["Bi", "3a", 0, 0, 0], ["Mg", "3a", 0, 0, 0.2128], ["Mg", "3a", 0, 0, 0.7166], ["Hf", "3a", 0, 0, 0.5047], ["O", "9b", -0.0009, 0.6914, 0.1132], ["O", "9b", 0.0615, 0.365, 0.2766]], "relaxed_in": "r²SCAN", "starting_structure": "a calculated one from the Alexandria database"}, "ground_state": {"method": "r²SCAN", "program": "dft", "energy_above_hull_meV_per_atom": 77, "magnetic_order": "ferromagnetic", "kind_of_order_is_decided_in_this_method": false}, "notes_on_the_results": {"notes": ["No polarisation or barrier is given. The reference is a non-polar structure halfway to the reversed crystal, but it came out with no gap, or one under 0.15 eV, which in a magnet may be a failing of the calculation. Each atom is taken straight to a nearby place of its kind in the reversed copy, so routes on which a group turns far, and most on which layers slide, aren't tried.", "Relaxed with its symmetry held, the reference has space group R-3, and came out 58.0 meV per atom above the crystal.", "With its own axes and origin, it has a = 5.449 Å and c = 14.756 Å, with Bi at 3a (0, 0, 0), Mg at 6c (0, 0, 0.3007), Hf at 3b (0, 0, 0.5) and O at 18f (0.0037, 0.298, 0.4099).", "Another reference, in space group R32, lies 184 meV per atom above the crystal. It gives no polarisation, since it came out with no gap, or one under 0.15 eV, which in a magnet may be a failing of the calculation.", "The lowest reference did relax, but we give no depth for the polar well where a calculation on its route failed or is in doubt.", "A far one, in space group R32, lies 267 meV per atom above the crystal. It gives no polarisation, since it came out with no gap, or one under 0.15 eV, which in a magnet may be a failing of the calculation.", "The remaining notes are on the crystal's structure and ground state.", "The magnetic order is undecided, since the lowest states are too close to rank with confidence.", "The gap depends on the order: in r²SCAN and on the same k-points, another state, with opposed spins and no net moment, has a gap that is 0.28 eV wider.", "In r²SCAN, a gap as narrow as this crystal's is often half the real one, or less.", "By the formula's charges, its Bi has a partly filled s shell, so in the real crystal those ions may split into two valences, and have no moments. In our tests the lowest forms of BaBiO₃, SrBiO₃ and BiO₂ had two Bi sites and no moments."]}, "run_times": {"this_property": ["r²SCAN relaxation, 9 runs (10 atoms): from 7 s (7×7×7 k-mesh, spin-polarised, 2 steps) to 70 s (180 k-points, spin-polarised, 26 steps) on 16 vCPUs, summing to 3.0 min.", "r²SCAN single point, 4 runs (10 atoms): from 7 s (9×9×9 k-mesh) to 18 s (315 k-points, spin-polarised) on 16 vCPUs (AMD EPYC), summing to 51 s.", "The learned potential PET-OMat, screening of polarisation-switching paths (10 atoms, 5 paths): 15 s on 4 vCPUs (Intel Xeon).", "Together these used 62 vCPU-minutes."]}}